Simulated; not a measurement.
{"formula": "BiGeF7", "space_group": "P2_1", "property": "Seebeck coefficient against doping and temperature", "of": {"carriers": "electrons"}, "method": {"name": "Boltzmann equation at a constant relaxation time, on r²SCAN's bands with spin–orbit coupling", "program": "The DFT code and BoltzTraP2 26.3.1", "known_error": "In our only tests with gaps over 1 eV in r²SCAN, on three oxides and TiCoSb, whose gaps reach 2.2 eV, it fell short of all 14 measured coefficients, typically by a third."}, "notes": ["BoltzTraP2 interpolated the bands from 193 k-points that symmetry leaves distinct, and misses further points near the edges by about 1 meV.", "Each mass is that of one parabolic band with as many electrons and the same conductivity or Seebeck coefficient.", "The values without an axis are for grains of all orientations side by side. In so low a symmetry the axes are the conductivity's principal ones, which are found anew at each doping and temperature.", "While one sign of carrier conducts, the coefficient depends on how the relaxation time changes with energy, and not on its length. The second set of values has scattering in proportion to the density of states, which in doped crystals missed measurements by more, nearly always falling short, and sometimes had the wrong sign.", "The highest power factor is sought among the dopings of 10¹⁷ to 10²¹ per cm³ that give the coefficient the carriers' own sign, and leave the Fermi level within 0.5 eV of the gap.", "Doping only moves the Fermi level in the static crystal's bands, which is crude at 10²¹ per cm³. Phonon drag and polarons are left out, and whether the crystal can be so doped or so heated isn't calculated.", "The remaining notes are on the crystal's structure and ground state.", "Without spin–orbit coupling, the gap in r²SCAN of a compound of Pb, Bi or Po can be far wider than the real one, as it is in PbTe and Bi₂Te₃.", "With spin–orbit coupling a gap in r²SCAN is usually too narrow, so it needn't be nearer the real one than the gap without."], "values": {"net_doping_per_cm3": [1e+18, 1e+19, 1e+20, 1e+21], "seebeck_coefficient_microvolt_per_K": {"300 K": [-518, -323, -148, -63], "600 K": [-644, -447, -258, -117], "900 K": [-716, -518, -324, -152]}, "seebeck_coefficient_with_scattering_by_density_of_states_microvolt_per_K": {"300 K": [-449, -254, -76, -8], "600 K": [-556, -358, -168, -41], "900 K": [-628, -430, -236, -84]}, "seebeck_coefficient_by_axis_microvolt_per_K": {"best conducting": {"300 K": [-534, -339, -169, -74], "600 K": [-666, -469, -279, -123], "900 K": [-729, -531, -336, -155]}, "second": {"300 K": [-502, -306, -124, -60], "600 K": [-614, -418, -250, -120], "900 K": [-714, -516, -323, -157]}, "third": {"300 K": [-513, -317, -140, -28], "600 K": [-632, -434, -222, -92], "900 K": [-685, -487, -294, -138]}}, "conductivity_over_relaxation_time_1e18_per_ohm_m_s": {"300 K": [0.019, 0.19, 1.6, 7.3], "600 K": [0.011, 0.11, 1.0, 6.9], "900 K": [0.0083, 0.083, 0.8, 6.3]}, "conductivity_over_relaxation_time_by_axis_1e18_per_ohm_m_s": {"best conducting": {"300 K": [0.024, 0.24, 2.2, 13], "600 K": [0.017, 0.17, 1.6, 12], "900 K": [0.013, 0.13, 1.3, 11]}, "second": {"300 K": [0.018, 0.18, 1.4, 4.8], "600 K": [0.0088, 0.087, 0.78, 4.9], "900 K": [0.0061, 0.061, 0.58, 4.6]}, "third": {"300 K": [0.015, 0.15, 1.3, 3.6], "600 K": [0.0086, 0.085, 0.76, 3.6], "900 K": [0.0054, 0.053, 0.5, 3.4]}}, "fermi_level_above_the_conduction_band_bottom_eV": {"300 K": [-0.09, -0.03, 0.04, 0.16], "600 K": [-0.26, -0.14, -0.02, 0.14], "900 K": [-0.46, -0.28, -0.1, 0.11]}, "conductivity_mass_in_electron_masses": {"300 K": [1.5, 1.5, 1.7, 3.9], "600 K": [2.5, 2.5, 2.7, 4.1], "900 K": [3.4, 3.4, 3.5, 4.4]}, "seebeck_mass_in_electron_masses": {"300 K": [1.2, 1.2, 1.3, 2.1], "600 K": [1.6, 1.6, 1.7, 2.2], "900 K": [1.9, 1.9, 1.9, 2.1]}, "highest_power_factor_over_relaxation_time_1e10_W_per_m_K2_s": {"300 K": 3.6, "600 K": 9.5, "900 K": 15}, "doping_at_that_power_factor_per_cm3": {"300 K": 1e+20, "600 K": 7e+20, "900 K": 9e+20}, "seebeck_coefficient_at_that_power_factor_microvolt_per_K": {"300 K": -150, "600 K": -133, "900 K": -160}, "gap_of_these_bands_eV": 4.51}, "structure": {"cell": {"a": 5.972, "b": 5.356, "c": 8.046, "beta": 100.42}, "sites": [["Bi", "2a", 0.1673, 0, 0.1833], ["Ge", "2a", 0.3004, 0.0203, 0.7191], ["F", "2a", 0.0474, 0.8403, 0.7177], ["F", "2a", 0.0884, 0.6513, 0.0335], ["F", "2a", 0.1323, 0.3064, 0.7168], ["F", "2a", 0.2492, 0.0163, 0.4943], ["F", "2a", 0.357, 0.039, 0.9489], ["F", "2a", 0.4523, 0.7126, 0.2842], ["F", "2a", 0.4762, 0.7482, 0.732]], "relaxed_in": "r²SCAN", "starting_structure": "a guess, made by putting other elements into another crystal's structure, and relaxing or resizing it with learned potentials"}, "ground_state": {"method": "r²SCAN", "program": "dft", "energy_above_hull_meV_per_atom": 0, "magnetic_order": "none"}, "notes_on_the_results": {"notes": ["The bands have a gap of 4.51 eV, against a gap of 5.35 eV without spin–orbit coupling.", "Within 0.3 eV of their bottom, the conduction bands have minima at a point near k = (0.4, 0, −0.23) (2 valleys, in one spin–orbit branch) and at a point near k = (0, 0.35, 0.5) (2 valleys, in one spin–orbit branch, 0.22 eV higher). Here k is in the reciprocal axes of the conventional cell. Valleys with a barrier of under 15 meV between them count as one. Where the coupling parts the spins, a valley that is named for a point may lie beside it."]}, "run_times": {"this_property": ["r²SCAN+SOC single point with band energies, 3 runs (18 atoms, 36 k-points): from 28 s (bands at 31 k-points) to 76 s (bands at 137 k-points) on 16 vCPUs (AMD EPYC), summing to 2.4 min.", "BoltzTraP2, band interpolation and Boltzmann transport (18 atoms, 16 bands, 193 irreducible k-points): 5 s on 4 vCPUs (Intel Xeon).", "BoltzTraP2, band interpolation and search for valleys (18 atoms, 16 bands, 193 irreducible k-points): 3 s on 4 vCPUs (Intel Xeon).", "Together these used 39 vCPU-minutes."]}}